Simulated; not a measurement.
{"formula": "C7H6ClNO", "space_group": "P2_1/c", "property": "effective masses", "method": {"name": "r²SCAN+rVV10 without spin–orbit coupling or phonons, as the bare bands' conductivity masses, averaged over each edge's carriers at 300 K", "program": "The DFT code and BoltzTraP2 26.3.1"}, "notes": ["A carrier's mass is the harmonic mean over directions.", "The distance to the next band is the least at one k-point, among the states within 0.1 eV of the edge.", "Values are capped at 50 mₑ. A heavier mass is only rough, and the interpolation's noise can make it far too light.", "Coordinates of k are in the reciprocal axes of the conventional cell.", "The remaining notes are on the crystal's structure and ground state.", "In a crystal of molecules, the gap in r²SCAN+rVV10 was typically 35 to 45% narrower than by G₀W₀ in our tests."], "structure": {"cell": {"a": 3.761, "b": 13.737, "c": 12.707, "beta": 92.97}, "sites": [["C", "4e", 0.0365, 0.034, 0.2558], ["C", "4e", 0.0305, 0.6334, 0.4078], ["C", "4e", 0.0942, 0.1211, 0.2016], ["C", "4e", 0.142, 0.0236, 0.361], ["C", "4e", 0.2748, 0.1956, 0.2576], ["C", "4e", 0.3104, 0.1002, 0.4153], ["C", "4e", 0.3797, 0.1865, 0.3635], ["H", "4e", 0.0614, 0.195, 0.0472], ["H", "4e", 0.0899, 0.0261, 0.7865], ["H", "4e", 0.0929, 0.5446, 0.9006], ["H", "4e", 0.3941, 0.0925, 0.4977], ["H", "4e", 0.5164, 0.2465, 0.4032], ["H", "4e", 0.5038, 0.5396, 0.5749], ["O", "4e", 0.3397, 0.5938, 0.5553], ["N", "4e", 0.25, 0.5724, 0.451], ["Cl", "4e", 0.3836, 0.1963, 0.6952]], "relaxed_in": "r²SCAN+rVV10", "starting_structure": "a measured one from the Crystallography Open Database"}, "values": {"electron_mass_mₑ": 11, "electron_masses_by_direction_mₑ": {"normal to the bc plane": 4.5, "along b": 31, "along c": 36}, "electron_density_of_states_mass_mₑ": 12, "effective_density_of_conduction_states_at_300_K_per_cm3": 1e+21, "conduction_bottom_at": "near k = (0.03, 0, −0.08)", "distance_to_the_next_conduction_band_eV": 0.0, "hole_mass_mₑ": 7.4, "hole_masses_by_direction_mₑ": {"at 23° from the normal to the bc plane": 3.5, "at 7° from [10−1]": 9.3, "along b": "over 50"}, "hole_density_of_states_mass_mₑ": 7.0, "effective_density_of_valence_states_at_300_K_per_cm3": 4.6e+20, "valence_top_at": "near k = (0.03, 0, −0.08)", "distance_to_the_next_valence_band_eV": 0.0}, "ground_state": {"method": "r²SCAN+rVV10", "program": "dft", "energy_above_hull_meV_per_atom": 399, "magnetic_order": "none"}, "notes_on_the_results": {"notes": ["Holes, whose edge lies at a point near k = (0.03, 0, −0.08): 3.51 mₑ at 23° from the normal to the bc plane, 9.32 at 7° from [10−1] and 84 along b, with a harmonic mean of 7.42. Their density-of-states mass, with all bands and valleys, is 7.00 mₑ. At the edge's own wavevector, the next band lies 0.03 eV lower. Among the states within 0.1 eV of the edge, that vertical distance falls to zero.", "The remaining notes are on the crystal's structure and ground state.", "Its volume ends 8% smaller than in the measured structure from which it began. The calculation leaves out thermal and zero-point expansion."], "on_the_method": {"known_error": "We have no test on crystals of molecules or on bands as narrow as its electrons' and holes', whose masses depend strongly on the functional, and whose real carriers often hop as small polarons."}}, "run_times": {"this_property": ["r²SCAN+rVV10 single point with band energies, 6 runs (64 atoms, 20 k-points): from 7 s (bands at 1 k-point) to 54 s (bands at 320 k-points) on 16 vCPUs (AMD EPYC), summing to 3.0 min.", "BoltzTraP2, band interpolation and Boltzmann transport (64 atoms, 8 bands, 146 irreducible k-points): 3 s on 4 vCPUs (AMD EPYC).", "Together these used 48 vCPU-minutes."]}}